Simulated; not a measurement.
{"formula": "HfZr2NiPd3As4", "space_group": "Pm", "property": "band gap", "method": {"name": "HSE06, without phonons or spin–orbit coupling, but for the values that name the coupling", "program": "dft", "known_error": "In our tests HSE06 closed several narrow gaps, of up to 0.3 eV, and an optical one of 0.75 eV. A zero can also be false where the real crystal has a lower symmetry."}, "values": {"band_gap_eV": 0.0, "band_gap_with_spin_orbit_eV": 0.0}, "structure": {"cell": {"a": 6.619, "b": 3.891, "c": 7.517, "beta": 90.29}, "sites": [["Hf", "1a", 0, 0, 0], ["Zr", "1b", 0.0711, 0.5, 0.6197], ["Zr", "1b", 0.5605, 0.5, 0.4807], ["Ni", "1b", 0.1557, 0.5, 0.2484], ["Pd", "1a", 0.3742, 0, 0.742], ["Pd", "1a", 0.9035, 0, 0.3659], ["Pd", "1b", 0.6701, 0.5, 0.8679], ["As", "1a", 0.2898, 0, 0.3986], ["As", "1a", 0.7805, 0, 0.6813], ["As", "1b", 0.2783, 0.5, 0.949], ["As", "1b", 0.7687, 0.5, 0.1822]], "relaxed_in": "r²SCAN", "starting_structure": "a calculated one from the Open Quantum Materials Database"}, "ground_state": {"method": "r²SCAN", "program": "dft", "energy_above_hull_meV_per_atom": 17, "band_gap_eV": 0.0, "band_gap_with_spin_orbit_eV": 0.0, "magnetic_order": "none"}, "notes_on_the_results": {"notes": ["The valence and conduction bands overlap, by at least 0.42 eV.", "When HSE06 is made self-consistent with spin–orbit coupling, any gap is still under 0.05 eV."]}, "run_times": {"this_property": ["HSE06 single point with band energies (11 atoms, 72 k-points, bands at 12 k-points): 35 s on 16 vCPUs (AMD EPYC).", "HSE06+SOC single point with band energies (11 atoms, 72 k-points, bands at 2 k-points): 5.9 min on 32 vCPUs (Intel Xeon).", "Together these used 3.3 vCPU-hours."]}}